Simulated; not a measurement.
{"formula": "PbBiS2F", "space_group": "P4/nmm", "property": "Bader charges", "method": {"name": "r²SCAN+rVV10, with Bader's analysis of the density", "program": "our DFT code", "known_error": "In our tests on over 100 crystals, our DFT code's and VASP's mean charges of an element differed by 0.01 e in the median, and by about 0.3 e at most, in perchlorates, where our DFT code's match a calculation with all the electrons."}, "notes": ["A Bader charge is not an oxidation state: in a salt it's usually smaller, and in an alloy it also counts how the atoms share the space.", "Our own script averages the atoms' charges, and gives any maximum of the density on a bond between two like atoms of a non-metal or metalloid to those atoms.", "The values leave out spin–orbit coupling.", "The remaining notes are on the crystal's structure and ground state.", "The ground state's two gaps alone don't show whether spin–orbit coupling has inverted the bands.", "Without spin–orbit coupling, the gap in r²SCAN+rVV10 of a compound of Pb, Bi or Po can be far wider than the real one, as it is in PbTe and Bi₂Te₃.", "With spin–orbit coupling a gap in r²SCAN+rVV10 is usually too narrow, unless the bands are inverted, so it needn't be nearer the real one than the gap without."], "structure": {"origin_choice": 2, "cell": {"a": 4.025, "c": 13.87}, "sites": [["Pb", "2c", 0.25, 0.25, 0.1103], ["Bi", "2c", 0.25, 0.25, 0.6299], ["S", "2c", 0.25, 0.25, 0.3903], ["S", "2c", 0.25, 0.25, 0.8096], ["F", "2a", 0.75, 0.25, 0]], "relaxed_in": "r²SCAN+rVV10", "starting_structure": "a calculated one, made by putting other elements into a structure from the Materials Project or the Crystallography Open Database and relaxing it with the learned potential PET-OMat"}, "values": {"mean_charges_e": {"Pb": 1.41, "Bi": 1.31, "S": -0.96, "F": -0.8}, "mean_basin_volumes_Å3": {"Pb": 21.0, "Bi": 23.0, "S": 27.8, "F": 12.7}}, "ground_state": {"method": "r²SCAN+rVV10", "program": "our DFT code", "energy_above_hull_meV_per_atom": 5, "magnetic_order": "none"}, "run_times": {"this_property": ["Our DFT code, r²SCAN+rVV10 single point with Bader charges (10 atoms, 243 k-points): 32 s on 4 vCPUs (Intel Xeon)."]}}